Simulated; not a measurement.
{"formula": "Pd4Au3Sn", "space_group": "I4/mmm", "property": "relaxed structure and formation energy", "method": {"name": "r²SCAN", "program": "dft", "known_error": "On alloys and other crystals with few anions or none in our tests, it missed measured formation enthalpies by 0.05 eV per atom and volumes by 1.5% on average. Its competing phases and elements may have used any of our builds. Put on one zero, their energies agreed within 0.13 meV per atom in nine of ten, but about one magnetic run in fifty ended in another state."}, "notes": ["A learned potential took the relaxation's first steps, and DFT finished it. No distortion of lower symmetry was looked for, except any that an order of spins or orbitals brings, so the crystal may be unstable against one.", "The values with spin–orbit coupling rest on a further run, with no atom moved. All the others leave it out.", "The hull is built from a list of measured and predicted phases of these elements, in the same method. Most of those were relaxed by a learned potential and then loosely by DFT, which in a few left the potential's cell as it was.", "In our tests the cohesive energies of 22 transition metals missed by 0.4 eV per atom on average, and a compound carries its elements' errors in proportion.", "The states at the Fermi level are averaged over about 0.1 eV.", "A label such as Au1 counts that element's sites, in the structure's order.", "The formation energy is relative to fcc Pd (ferromagnetic in r²SCAN, unlike the real metal; the moments lower that metal by about 10 meV per Pd atom), fcc Au and grey Sn.", "Our list of phases has no other structure of this formula, so none was compared.", "r²SCAN puts grey tin, the reference for Sn, about 0.1 eV per atom too far below white tin, the metal (against the real difference in Mehl et al., arXiv:2010.07168). So a metal's formation energy can be about 0.1 eV too high for each Sn atom, as our fit to measured intermetallics also finds, with a wide scatter. That changes its energy above the hull only where elemental Sn is a competing phase."], "values": {"formation_energy_eV_per_atom": -0.283, "energy_above_hull_meV_per_atom": 14, "cohesive_energy_eV_per_atom": 4.02, "band_gap_eV": 0.0, "states_at_fermi_level_per_eV_per_atom": 0.37, "unenhanced_sommerfeld_coefficient_mJ_per_K2_per_mol_of_atoms": 0.87, "density_g_per_cm3": 14.32, "volume_Å3_per_atom": 16.46, "magnetic_order": "none", "formation_energy_with_spin_orbit_eV_per_atom": -0.283, "band_gap_with_spin_orbit_eV": 0.0, "states_at_fermi_level_with_spin_orbit_per_eV_per_atom": 0.37, "dimensions_of_bonding": 3, "is_polar": false, "nearest_neighbours_Å": {"Pd–Au": 2.79, "Pd–Sn": 2.79}, "neighbours": {"Pd": "6 Au (2 at 2.79, 2 at 2.81 and 2 at 2.84 Å), 2 Sn at 2.79 Å and 4 Pd at 2.98 Å [cuboctahedron]", "Au1": "8 Pd at 2.79 Å and 4 Sn at 2.98 Å [cuboctahedron]", "Au2": "8 Pd (4 at 2.81 and 4 at 2.84 Å) and 4 Au at 2.99 Å [cuboctahedron]", "Sn": "8 Pd at 2.79 Å and 4 Au at 2.98 Å [cuboctahedron]"}, "lowest_mixture_of_other_formulas": [{"formula": "Pd3Sn", "space_group": "Pm-3m", "share_of_atoms": 0.5, "formation_energy_eV_per_atom": -0.5, "structure_is_from": "the Materials Project"}, {"formula": "PdAu3", "space_group": "P4/mmm", "share_of_atoms": 0.5, "formation_energy_eV_per_atom": -0.094, "structure_is_by_analogy": true}], "energy_above_that_mixture_meV_per_atom": 14}, "structure": {"cell": {"a": 4.221, "c": 14.779}, "sites": [["Pd", "8g", 0, 0.5, 0.123], ["Au", "2a", 0, 0, 0], ["Au", "4e", 0, 0, 0.2486], ["Sn", "2b", 0, 0, 0.5]], "relaxed_in": "r²SCAN", "before_relaxation": {"source": "a calculated one from the Alexandria database", "space_group": "I4/mmm", "cell": {"a": 4.234, "c": 15.125}, "sites": [["Pd", "8g", 0, 0.5, 0.1229], ["Au", "2a", 0, 0, 0], ["Au", "4e", 0, 0, 0.2487], ["Sn", "2b", 0, 0, 0.5]]}}, "notes_on_the_results": {"notes": ["The relaxed crystal is itself among the listed phases, one from Alexandria.", "No lower state came from starting with parallel spins."]}, "run_times": {"relaxation_and_ground_state": ["The learned potential PET-MAD, first guess at the structure, which DFT may not use (8 atoms): 19 s on 4 vCPUs (AMD EPYC).", "r²SCAN single point, 5 runs (8 atoms): from 6 s (243 k-points, light settings) to 15 s (800 k-points) on 4 vCPUs (AMD EPYC), summing to 48 s.", "r²SCAN relaxation (8 atoms, 400 k-points, 7 steps): 24 s on 4 vCPUs (AMD EPYC).", "r²SCAN relaxation (8 atoms, 800 k-points, 6 steps): 13 s on 16 vCPUs (AMD EPYC).", "r²SCAN single point with band energies (8 atoms, 400 k-points, bands at 172 k-points): 23 s on 4 vCPUs (AMD EPYC).", "r²SCAN single point with density of states (8 atoms, 147 k-points, 1,176-point k-mesh for the density of states): 15 s on 4 vCPUs (AMD EPYC).", "r²SCAN+SOC single point with density of states (8 atoms, 147 k-points, 1,176-point k-mesh for the density of states): 20 s on 16 vCPUs (AMD EPYC).", "Together these used 17 vCPU-minutes."]}}